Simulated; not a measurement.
{"formula": "LaIrZn2", "space_group": "Cmcm", "property": "electric field gradients and quadrupole couplings", "method": {"name": "r²SCAN", "program": "dft", "known_error": "These runs use's own PAW data, which differ from the ground state's."}, "notes": ["The gradients are for atoms at rest. Vzz is the tensor's principal value of largest size. A coupling is the size of eQVzz/h, for the isotope's tabulated quadrupole moment Q (Stone, IAEA, INDC(NDS)-0833, 2021).", "Spin–orbit coupling is left out, which can move the gradients at and beside Ir. In our tests it moved some heavy elements' by next to nothing, and Bi's in Bi₂Se₃ by over half."], "caution": "Some of these results are doubtful; see the notes after them.", "structure": {"cell": {"a": 4.151, "b": 10.057, "c": 7.59}, "sites": [["La", "4c", 0, 0.0636, 0.25], ["Ir", "4c", 0, 0.7893, 0.25], ["Zn", "8f", 0, 0.3427, 0.0523]], "relaxed_in": "r²SCAN", "starting_structure": "a calculated one from the Alexandria database"}, "values": {"sites": {"La": {"Vzz_1e21_V_per_m2": 6.38, "asymmetry": 0.15, "isotope": "139La", "quadrupole_coupling_size_MHz": 31.8, "highest_NQR_line_MHz": 6.79}, "Ir": {"Vzz_1e21_V_per_m2": 33.1, "asymmetry": 0.55, "Vzz_axis": "along b (towards a neighbouring La)", "isotope": "191Ir", "quadrupole_coupling_size_MHz": 653, "highest_NQR_line_MHz": 343}, "Zn": {"Vzz_1e21_V_per_m2": 3.36, "asymmetry": 0.25, "isotope": "67Zn", "quadrupole_coupling_size_MHz": 9.91, "highest_NQR_line_MHz": 2.94}}}, "ground_state": {"method": "r²SCAN", "program": "dft", "energy_above_hull_meV_per_atom": 18, "magnetic_order": "none"}, "notes_on_the_results": {"notes": ["By Löwdin's projections in the DFT code, Ir's d orbitals hold 8.42 electrons, and dxy + dx²−y² − (dxz + dyz)/2 − dz² is +0.08, with z along the axis of Vzz. These counts move charge from anions to cations, so they compare only between sites with like neighbours, and to about 0.03 electron. A positive imbalance makes Vzz more positive, but uneven p orbitals, which aren't counted, often outweigh it.", "The gradient at Ir is less sure than the known error says.", "At La and Zn, a coarser mesh of k-points may change the gradient by up to a quarter, or by 0.04 × 10²¹ V/m² where it is small.", "The remaining notes are on the crystal's structure and ground state.", "The crystal lies 18 meV per atom above another structure of this formula, one from Alexandria in space group Pnma."]}, "run_times": {"this_property": ["r²SCAN single point with electric field gradients (8 atoms, 2,520 k-points): 1.7 min on 4 vCPUs (Intel Xeon).", "r²SCAN single point with electric field gradients on a coarser k-mesh as a check (8 atoms, 1,344 k-points): 17 s on 4 vCPUs (AMD EPYC).", "r²SCAN single point (8 atoms, 540 k-points): 36 s on 4 vCPUs (AMD EPYC).", "Together these used 10 vCPU-minutes."]}}